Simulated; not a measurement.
{"property": "capture of carriers at a defect's level", "host": "wurtzite GaN", "formula": "GaN", "space_group": "P6_3mc", "defect": "O on a site of N next to a vacancy of Ga", "symbol": "O_N–v_Ga", "level": "(-1/-2)", "series": ["Capture at the levels of O_N–v_Ga in wurtzite GaN", "Capture at the (-1/-2) level of O_N in wurtzite GaN, alone and with a neighbouring defect", "Capture at the (-1/-2) level of v_Ga in wurtzite GaN, alone and with a neighbouring defect"], "method": "Every value is calculated by DFT, and not measured, in our plane-wave PAW DFT code. Each is under its method's name: the screened hybrid HSE06; DD-r²SCAN, which is r²SCAN with a share of 1/ε∞ = 0.184 of unscreened exact exchange; the middle-range hybrid HISS; or plain r²SCAN, whose gap is too narrow. The cell has 156 sites, on r²SCAN's lattice, with one mean-value k-point and smooth cutoffs centred on 510 eV (HSE06 and HISS) and 540 eV (DD-r²SCAN and r²SCAN). Each charge's start came from a search of many sites, shapes and spins in r²SCAN and HSE06, on an earlier build. HSE06 relaxed those starts. To find two states that a downhill path joins, one charge's structure is then given the other charge and relaxed. Each method relaxed both states at those spins, and followed each along the line through the minima, with closed shells kept unpolarised. Lower electronic states were searched for at both minima's structures, and not at the other points. The points take a looser SCF tolerance than the default, which moved a test's energy by under 0.2 meV. Where the carrier leaves its orbital on the defect, the difference of the two curves is extended as a straight line. Levels have Kumagai and Oba's correction (Phys. Rev. B 89, 195205), and count from that method's own band edges. The ions beyond the cell are added, as a second vibration that a point charge displaces, to the relaxation energies, Huang–Rhys factors, light, barriers and cross-sections. Cross-sections follow Alkauskas, Yan and Van de Walle (Phys. Rev. B 90, 075202), on each method's anharmonic curves. All take HSE06's electron–phonon coupling with the bands within 26 meV of the edge, uncorrected for the cell's charge, and a point charge's Sommerfeld factor at HSE06's harmonic mean mass. That analysis is by our own code. There is no spin–orbit coupling, dispersion term, vibrational entropy or narrowing of the gap by vibrations.", "lab_check": {"result": "This kind missed most of the marks that were set before it was compared with measurements. Only its levels passed. The figures are HSE06's, mostly for Si, Ge and GaN, and no gate oxide or silicon nitride was checked.", "levels": "Passed in HSE06 and DD-r²SCAN, and missed in the other two. 55 of 57 were found, and missed by 0.13 eV on average (10% of the gap), and by up to 0.67. DD-r²SCAN's missed by 0.13, HISS's by 0.18 and r²SCAN's by 0.28. Differences within a host missed by 0.14 eV, which is 90% of their mean size, though those over 0.2 eV had the right sign in 93% of pairs. The only three in oxides (Ga₂O₃ and ZnO) were all about 0.4 eV too shallow (34 to 71% of their depth). HSE06's gaps of GaN and AlN are 8% too narrow, and the other hybrids' 5 to 16% too wide. Oxides' gaps may be further off.", "relaxation_energies": "Missed. 20 were too large by 0.17 eV on average (53% of the measured mean), as an offset and not a factor, and the other hybrids' were larger still. In GaN about 0.07 eV of that comes from how the measured ones are defined. Changes within a host were good to 28%, and those over 0.1 eV had the right sign in 96% of pairs. Ten phonon energies were 37% too low, largely as they leave out the ions beyond the cell.", "light": "Missed. All 16 energies were too low, by 0.45 eV on average (17%; DD-r²SCAN's missed by 12% and HISS's by 11%) and by up to 1.3 in ZnO, though changes over 0.2 eV within a host all had the right sign. Ten widths in GaN were within 11% on average, but their order was unreliable.", "cross_sections": "Missed badly. 30 of 44 got a value. The 16 that release under three times their relaxation energy were off by a median factor of 10, and by up to 10⁵. The other 14 were off by a median factor of about 6,000, and by up to 10¹⁰ or more, nearly all too low, as were all 7 at attractive centres.", "barriers": "Missed. The cross-sections' own had a value for only 11, which missed by 0.02 eV on average, or as much as their size. Of the 16 classical barriers on the curves, 8 were under 0.1 eV, and the rest were 0.12 to 2.3 eV. So a high barrier or a small cross-section here doesn't show that the real capture is slow."}, "known_error": "A random sample, of 69 levels of 25 defects, was repeated in HSE06 in a cell about twice as large, at one k-point. In gaps over 2 eV the levels moved by 0.3% of the gap on average, the relaxation energies by 1.5% of their mean and the barriers by 5% of theirs. In narrower gaps those were 1.3%, 7% and 27%, the last mostly in a few cases. Cross-sections typically moved under twofold, but at worst by over 10⁵ (in Ge). By the later, fuller set of those repeats, about one in nine distances between the minima, and one in seven Huang–Rhys factors, moved by 10% or more. Searching 26 crossings in all coordinates changed their barriers by about 20% of their mean, and lowered 5 by over 0.1 eV. In a small cell, VASP's HSE06 repeated 172 sums of the two relaxation energies to 0.3% of their mean in the wider gaps, and to 0.5% in the narrower. In one more it ended in another electronic state, and was 55% higher. A barrier that rests on an extended curve is rough. Searching 61 defects again, with three times the random moves, found a lower state at 7 of their 183 stable charges (4%).", "definitions": "Q is the mass-weighted distance along the straight line from the higher charge's minimum (x = 0) to the lower's (x = 1). A charge's relaxation energy is its energy at the other's structure above its own minimum. Its phonon energy is from the cell's curvature along Q about that minimum, and its Huang–Rhys factor counts the phonons in its relaxation. A barrier on the curves is the least classical energy at which the two states meet, with the carrier at its band's edge. Tunnelling or a crossing off the line can make a real activation energy far lower, and a repulsive centre's field adds to it. Marcus's is (released − λ)²/4λ, for the mean relaxation energy λ, where the two are within twofold. A capture is inverted if it releases more than the final charge's relaxation energy. Light's energies are vertical ones, between the level and that band's edge. They're given where they lie in the gap and both charges keep the carrier on the defect, and don't show that it glows. A width is at half height, for a Gaussian. It takes one vibration along the line for all those in the cell, and so is narrower than they would give wherever soft and stiff ones both take part. A cross-section is for direct capture by many phonons alone, into one final structure, and is the coefficient over √(3kT/m), with the density-of-states mass. It leaves out capture through excited or hydrogen-like states, other vibrations, Auger capture and light, so a real one can be far larger. The carrier is taken to be in its band, though many oxides trap holes by themselves. A host's atom between the sites, with an empty site beside it, has sometimes just swung aside by about 1 Å, with its bonds whole. A small v is a vacancy.", "notes_with_values_in_HSE06_unless_they_name_another_method": ["Some of these results are doubtful; see the notes after them."], "band_gap_eV": {"HSE06": 3.21, "DD-r²SCAN": 3.69, "HISS": 4.06, "r²SCAN": 2.36}, "level_above_valence_band_eV": {"HSE06": 1.84, "DD-r²SCAN": 2.13, "HISS": 2.28, "r²SCAN": 1.36}, "distance_between_the_minima_u½Å": {"HSE06": 1.7, "DD-r²SCAN": 1.71, "HISS": 1.74, "r²SCAN": 1.43}, "longest_move_of_an_atom_Å": {"HSE06": 0.1, "DD-r²SCAN": 0.11, "HISS": 0.11, "r²SCAN": 0.09}, "part_of_each_relaxation_energy_from_ions_beyond_the_cell_eV": 0.14, "states": [{"charge": -1, "net_spin_μB": 1, "structure_in_HSE06": "One O lies on a 4-fold site of N, with 3 Ga at 1.89 to 1.90 Å. A 4-fold site of Ga is empty, 2.23 Å from the O.", "relaxation_energy_eV": {"HSE06": 0.56, "DD-r²SCAN": 0.61, "HISS": 0.71, "r²SCAN": 0.33}, "phonon_energy_meV": {"HSE06": 36, "DD-r²SCAN": 37, "HISS": 39, "r²SCAN": 32}, "Huang_Rhys_factor": {"HSE06": 13.0, "DD-r²SCAN": 14.0, "HISS": 16.0, "r²SCAN": 7.4}}, {"charge": -2, "net_spin_μB": 0, "structure_in_HSE06": "One O lies 0.30 Å from a 4-fold site of N, with 3 Ga at 1.89 to 1.90 Å. A 4-fold site of Ga is empty, 2.25 Å from the O.", "relaxation_energy_eV": {"HSE06": 0.66, "DD-r²SCAN": 0.69, "HISS": 0.75, "r²SCAN": 0.51}, "phonon_energy_meV": {"HSE06": 40, "DD-r²SCAN": 40, "HISS": 42, "r²SCAN": 39}, "Huang_Rhys_factor": {"HSE06": 15.0, "DD-r²SCAN": 15.0, "HISS": 16.0, "r²SCAN": 11.0}}], "electron_capture": {"reaction": "O_N–v_Ga(-1) + e⁻ → O_N–v_Ga(-2)", "centre": "repulsive", "energy_released_eV": {"HSE06": 1.38, "DD-r²SCAN": 1.56, "HISS": 1.78, "r²SCAN": 1.0}, "Marcus's_barrier_eV": {"HSE06": 0.24, "DD-r²SCAN": 0.32, "HISS": 0.38, "r²SCAN": 0.2}, "emitted_light_eV": {"HSE06": 0.72, "DD-r²SCAN": 0.87, "HISS": 1.03, "r²SCAN": 0.5}, "its_width_at_0_K_eV": {"HSE06": 0.43, "DD-r²SCAN": 0.44, "HISS": 0.46}, "absorbed_light_that_frees_the_carrier_eV": {"HSE06": 1.93, "DD-r²SCAN": 2.17, "HISS": 2.49, "r²SCAN": 1.34}, "doubts_on_the_cross_section": "The coupling along the line is very weak, as it is where symmetry forbids it, so other vibrations, or a band just past the edge, may carry the capture.", "direct_multiphonon_cross_section_at_300_K_cm²": {"HSE06": 1.7e-21, "DD-r²SCAN": 3.1e-22, "HISS": 5.8e-23, "r²SCAN": 9.2e-21}, "its_range_among_the_hybrids_in_decades": 1.5, "in_HSE06": {"coupling_eV_per_u½Å": 0.0009, "coupling_taken_at": "O_N–v_Ga(-2)", "Sommerfeld_factor_at_300_K": 0.034, "coefficient_at_300_K_cm³_per_s": 4.6e-14, "cross_section_cm²": {"150 K": 2.7e-22, "450 K": 6e-21}, "its_activation_energy_near_300_K_eV": 0.08}}, "hole_capture": {"reaction": "O_N–v_Ga(-2) + h⁺ → O_N–v_Ga(-1)", "centre": "attractive", "energy_released_eV": {"HSE06": 1.84, "DD-r²SCAN": 2.13, "HISS": 2.28, "r²SCAN": 1.36}, "barrier_rests_on_an_extended_curve_in": "HSE06, DD-r²SCAN and HISS", "barrier_on_the_curves_eV": {"r²SCAN": "not found, as the level stops moving"}, "Marcus's_barrier_eV": {"HSE06": 0.62, "DD-r²SCAN": 0.85, "HISS": 0.82, "r²SCAN": 0.53}, "emitted_light_eV": {"HSE06": 1.28, "DD-r²SCAN": 1.52, "HISS": 1.57, "r²SCAN": 1.03}, "its_width_at_0_K_eV": {"HSE06": 0.35, "DD-r²SCAN": 0.38, "HISS": 0.44, "r²SCAN": 0.3}, "absorbed_light_that_frees_the_carrier_eV": {"HSE06": 2.5, "DD-r²SCAN": 2.82, "HISS": 3.03, "r²SCAN": 1.87}, "doubts_on_the_cross_section": "In HSE06 the capture releases over three times its relaxation energy, where one vibration gives far too little, and other routes usually take over. An attractive centre often captures much faster through its hydrogen-like states.", "direct_multiphonon_cross_section_at_300_K_cm²": {"HSE06": 2.2e-20, "DD-r²SCAN": 1.3e-21, "HISS": 8.7e-21}, "its_range_among_the_hybrids_in_decades": 1.2, "in_HSE06": {"coupling_eV_per_u½Å": 0.04, "coupling_taken_at": "O_N–v_Ga(-1)", "Sommerfeld_factor_at_300_K": 23.0, "coefficient_at_300_K_cm³_per_s": 2.2e-13, "cross_section_cm²": {"150 K": 1.2e-20, "450 K": 8.1e-20}, "its_activation_energy_near_300_K_eV": 0.06}}, "agreement_between_methods": {"the_level_lies": {"in the gap's upper half": "HSE06, DD-r²SCAN, HISS and r²SCAN"}, "the_lower_barrier_on_the_curves_is": {"the electron's": "HSE06, DD-r²SCAN and HISS"}, "the_electron's_capture_is": {"inverted": "HSE06, DD-r²SCAN, HISS and r²SCAN"}, "the_hole's_capture_is": {"inverted": "HSE06, DD-r²SCAN, HISS and r²SCAN"}, "range_of_λ_among_the_hybrids_as_percent_of_its_mean": 18}, "atoms_in_HSE06": {"orbital_that_takes_the_carrier": "By Löwdin's projections at x = 0.5 and one k-point, which can make like atoms differ, it has 69% on N3 (mostly p), and 4% on the half of the atoms that is furthest from the defect.", "bonds_and_near_distances_that_change_most_Å_from_-1_to_-2": ["Ga4–N3 1.931 → 1.848", "N3–Ga5 1.921 → 1.842", "Ga6–N3 1.923 → 1.847", "N2–N1 3.412 → 3.478", "N3–O1 3.635 → 3.576", "N2–O1 3.523 → 3.576", "Ga4–N5 1.924 → 1.966", "Ga6–N6 1.961 → 1.997", "Ga5–N4 1.938 → 1.974"], "shortest_distances_between_a_vacancy's_neighbours_Å": ["N–N 3.41 → 3.48 (3.18 in the perfect crystal)", "N–N 3.50 → 3.48 (3.18 in the perfect crystal)", "N–N 3.51 → 3.48 (3.18 in the perfect crystal)", "N–O 3.52 → 3.58 (3.18 in the perfect crystal)", "N–O 3.53 → 3.57 (3.18 in the perfect crystal)", "N–O 3.63 → 3.58 (3.18 in the perfect crystal)"], "columns": "atom | place at x = 0, in Å from the defect's middle | move to x = 1, in Å | moments at x = 0 and 1, in μB | Bader charges likewise", "nearest_atoms": ["O1 | -0.91 -0.53 -0.37 | -0.02 0.00 0.00 | 0.00 0.00 | -1.34 -1.34", "Ga1 | -0.70 -2.26 0.38 | 0.02 0.01 -0.01 | 0.00 0.00 | 1.75 1.75", "Ga2 | -2.29 0.54 0.37 | 0.00 0.00 0.00 | 0.00 0.00 | 1.75 1.75", "Ga3 | -0.69 -0.39 -2.25 | 0.02 0.01 0.00 | 0.00 0.00 | 1.75 1.75", "N1 | 0.92 2.49 -0.32 | -0.01 0.04 -0.01 | 0.02 0.00 | -1.65 -1.66", "N2 | 0.92 0.51 2.46 | -0.02 0.01 0.06 | 0.03 0.00 | -1.66 -1.67", "N3 | 2.73 -0.52 -0.35 | -0.08 0.03 0.03 | 0.75 0.00 | -1.21 -1.66", "N4 | 0.89 -3.13 -0.28 | 0.01 0.00 0.00 | 0.00 0.00 | -1.69 -1.69", "Ga4 | 2.49 -0.38 -2.27 | 0.01 -0.01 0.10 | 0.03 0.00 | 1.70 1.68", "Ga5 | 2.49 -2.26 0.41 | 0.02 0.08 -0.04 | 0.03 0.00 | 1.70 1.69", "Ga6 | 4.12 0.57 0.40 | -0.07 -0.06 -0.04 | 0.02 0.00 | 1.70 1.69", "N5 | 0.90 0.53 -2.85 | 0.01 0.00 0.00 | 0.01 0.00 | -1.67 -1.68", "N6 | 5.69 -0.39 -0.27 | 0.03 0.00 0.01 | 0.03 0.00 | -1.68 -1.69"]}, "curves_in_HSE06": {"columns": "x | Q in u½Å | the cell's energy in eV above its own minimum, of O_N–v_Ga(-1) | of O_N–v_Ga(-2). Brackets mark a point that the curve leaves out, as one charge's electrons are changing their state there or before it, and a dash one that wasn't obtained.", "points": ["-2.46 | -4.18 | 2.586 | 5.314", "-1.78 | -3.03 | 1.390 | 3.611", "-1.16 | -1.96 | 0.595 | 2.254", "-0.56 | -0.95 | 0.141 | 1.221", "0.00 | 0.00 | 0.000 | 0.516", "0.25 | 0.42 | 0.028 | 0.294", "0.50 | 0.85 | 0.110 | 0.132", "0.75 | 1.27 | 0.243 | 0.033", "1.00 | 1.70 | 0.412 | 0.000", "1.51 | 2.57 | (0.602) | 0.145", "2.04 | 3.46 | – | 0.608", "2.56 | 4.35 | – | 1.407", "3.11 | 5.28 | – | 2.606"]}, "host_crystal": {"primitive_cell_Å": ["3.1839 0.0000 0.0000", "-1.5920 2.7574 0.0000", "0.0000 0.0000 5.1846"], "supercell_matrix": [[3, -1, 1], [-2, -3, 2], [1, -2, -2]], "nearest_image_Å": 12.6, "means_over_directions_in_r²SCAN": {"optical_permittivity": 5.43, "static_permittivity": 9.95, "mean_longitudinal_optical_phonon_meV": 91}, "masses_of_one_band_and_valley_in_HSE06": {"electron": {"density_of_states": 0.2, "harmonic_mean": 0.2}, "hole": {"density_of_states": 1.4, "harmonic_mean": 0.51}}}, "notes_on_the_results": {"notes_with_values_in_HSE06_unless_they_name_another_method": ["In r²SCAN the level stops moving along the line before it reaches the valence band. An excited state, which an extended curve may follow, or other motions could still take it there, so this doesn't show that holes are captured slowly.", "In r²SCAN the carrier moves to other atoms on the way to the valence band, and the curves follow it. Its first orbital might still reach the band."]}, "run_times": ["HSE06 relaxation and search for lower electronic states in our DFT code, 3 runs (155 atoms): 20 to 26 s each on one H100.", "HSE06 in our DFT code: both charges' relaxations, the points of both curves, and the searches for lower electronic states (155 atoms): 186 s on one H100.", "HSE06 relaxation of the perfect supercell, and band edges in the primitive cell, in our DFT code (156 atoms): 16 s on one H200.", "HSE06 electron–phonon couplings with the band edges in our DFT code (155 atoms): 137 s on one H100.", "DD-r²SCAN in our DFT code: both charges' relaxations, the points of both curves, and the searches for lower electronic states (155 atoms): 195 s on one H100.", "DD-r²SCAN relaxation of the perfect supercell, and band edges in the primitive cell, in our DFT code (156 atoms): 14 s on one H200.", "HISS in our DFT code: both charges' relaxations, the points of both curves, and the searches for lower electronic states (155 atoms): 227 s on one H100.", "HISS relaxation of the perfect supercell, and band edges in the primitive cell, in our DFT code (156 atoms): 27 s on one H200.", "r²SCAN in our DFT code: both charges' relaxations, the points of both curves, and the searches for lower electronic states (155 atoms): 814 s on 32 vCPUs (AMD EPYC 9755).", "r²SCAN relaxation of the perfect supercell, and band edges in the primitive cell, in our DFT code (156 atoms): 72 s on 32 vCPUs (Intel Xeon)."]}